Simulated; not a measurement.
{"material": "amorphous Si₉₃Zr₇ oxynitride with 76% N", "nominal_atomic_percent": {"N": 44.97, "O": 14.2, "Si": 37.97, "Zr": 2.86}, "how_its_cells_were_made": "The learned potential PET-MAD-S 1.6 cooled 6 melts of about 98 atoms (starting temperature 3800 to 4200 K) at 83 to 92 K/ps, with its pressure corrected to DFT's, to 45% of their starting temperature, and then to 300 K in a few ps. VASP, in r²SCAN+rVV10 without spin, then relaxed each glass's atoms and volume at 0 K. Springs kept the hot anions from pairing. So fast a quench leaves more disorder than a real glass has, and the composition may really crystallise or unmix.", "cells": 6, "density": {"method": "The volume that VASP's r²SCAN+rVV10 gave after the learned potential's quench.", "known_error": "It was 4% from the measured density (root mean square) in 45 oxide glasses and dense films.", "g_per_cm3": 3.15}, "thermal_conductivity": {"method": "Calculated by the harmonic theory of Allen and Feldman, in r²SCAN+rVV10 without spin, by our plane-wave PAW DFT code. That relaxed each cell's atoms again at its volume, to 0.003 eV/Å, and found its force constants by perturbation theory, at 500 eV and Γ. They were interpolated to 4×4×4 wavevectors, with the long-ranged forces of the Born charges. A mode's diffusivity sums its couplings to the others by the heat flux, and we gave that sum's delta function a Gaussian's standard deviation of 1.8 meV, which is four spacings of the lower half of the modes. The modes have Bose–Einstein statistics, and the structure is frozen at every temperature. Anharmonicity, the long free paths of sound waves, any electrons' heat and a film's interfaces are left out.", "known_error": "It usually reads low, and it failed its check on films. For about 55 bulk oxide glasses at room temperature, it gave a median 0.8 of the measured value, and 0.65 to 1.1 for eight in ten. About a quarter of those were measured as diffusivities, which we multiplied by our own heat capacities. For 19 oxide and nitride films the median was 0.8 too, but that range was 0.5 to 1.6, and it predicted the changes between one laboratory's films no better than assuming none. In–Zn and In–Ga–Zn oxides read 0.45 to 0.75, and no oxide of Hf or Zr could be checked. Other temperatures are nearly unchecked, and the cold values can be much lower still, as Si₃N₄'s was at 100 K.", "numerical_tests": "In tests on three to fourteen oxide cells each, other k-points, a higher cutoff or HSE06 moved the value at 300 K by under 2%. Twice the atoms moved Al₂O₃'s by 2%, and SiO₂'s by −1 ± 8%. VASP's force constants, with our own sum, agreed within 3% in two cells.", "cautions": ["Some of these results are doubtful; see the notes after them."], "at_300_k_w_per_m_k": 1.18, "its_standard_error_over_the_cells": 0.02, "by_cell_at_300_k_w_per_m_k": {"1": 1.2, "2": 1.18, "3": 1.13, "4": 1.25, "5": 1.17, "6": 1.15}, "thermal_diffusivity_at_300_k_mm2_per_s": 0.578, "by_temperature_w_per_m_k": {"100 K": 0.435, "150 K": 0.697, "200 K": 0.903, "250 K": 1.06, "300 K": 1.18, "400 K": 1.34, "500 K": 1.44, "600 K": 1.51}, "notes_on_the_results": {"cautions": ["In every cell, halving or doubling the Gaussian changes the value at 100 K by 10 to 16%."]}}, "minimum_thermal_conductivity": {"method": "Cahill and Pohl's formula, for comparison, with the speeds of sound from Voigt's averages of VASP's r²SCAN+rVV10 elastic constants. For those a learned potential proposed how the ions follow a strain.", "known_error": "For about 75 oxides and nitrides, the value at 300 K was a median 1.0 times the measured one, and 0.7 to 1.6 for eight in ten. Such cells' Young's moduli average about a fifth under the measured ones, so the speeds are probably a tenth low.", "longitudinal_and_transverse_speeds_km_per_s": [8.8, 5.1], "at_300_k_w_per_m_k": 1.5, "at_high_temperature_w_per_m_k": 2.1}, "thermodynamics": {"method": "Our harmonic sums over the same r²SCAN+rVV10 modes of our DFT code, at constant volume.", "known_error": "They weren't checked against measurements. They leave out anharmonicity, expansion, the glass transition and the configurational entropy.", "heat_capacity_j_per_g_k": {"100 K": 0.171, "150 K": 0.311, "200 K": 0.441, "250 K": 0.554, "300 K": 0.65, "400 K": 0.793, "500 K": 0.888, "600 K": 0.951}, "vibrational_entropy_at_300_k_j_per_k_and_mole_of_atoms": 11.1, "zero_point_energy_mev_per_atom": 107.0}, "vibrations": {"method": "Our sums over the same harmonic r²SCAN+rVV10 modes and Allen–Feldman diffusivities of our DFT code, with the cells pooled. A participation ratio is 1 where all atoms share a mode's energy equally.", "known_error": "They weren't checked against measurements. In four cells of various glasses, VASP's wavenumbers agreed within about 5 cm⁻¹ (root mean square). So small a cell describes the lowest band poorly, and overstates a localised mode's participation ratio.", "columns": ["per cent of the modes", "their mean diffusivity in mm²/s", "per cent of the conductivity at 300 K", "their mean participation ratio at Γ", "per cent of the infrared intensity at Γ, by the Born charges of every cell"], "by_wavenumber_per_cm": {"0 to 100": [1.5, 1.714, 8.0, 0.11, 0.1], "100 to 200": [8.6, 0.801, 20.0, 0.35, 0.8], "200 to 300": [11.9, 0.671, 21.5, 0.47, 1.6], "300 to 400": [13.0, 0.634, 19.9, 0.49, 3.4], "400 to 500": [12.0, 0.522, 13.2, 0.47, 6.7], "500 to 600": [8.5, 0.435, 6.5, 0.42, 6.1], "600 to 700": [8.5, 0.341, 4.1, 0.38, 8.3], "700 to 800": [9.3, 0.245, 2.6, 0.3, 16.5], "800 to 900": [8.2, 0.237, 1.7, 0.24, 21.7], "900 to 1000": [7.3, 0.25, 1.2, 0.2, 16.4], "1000 to 1100": [6.1, 0.251, 0.8, 0.17, 11.4], "1100 to 1200": [3.6, 0.205, 0.3, 0.09, 5.0], "1200 to 1300": [1.2, 0.095, 0.0, 0.04, 1.5], "1300 to 1400": [0.2, 0.018, 0.0, 0.02, 0.4]}}, "dielectric_response": {"method": "Perturbation theory in r²SCAN+rVV10 by our DFT code, on a shifted 2×2×2 mesh, with the ions' part from the harmonic modes at Γ. One soft mode can dominate that part in a cell, so these are medians over every cell.", "known_error": "These weren't themselves checked against measurements. In 356 oxide cells both constants were a median 2% above those of a method in VASP, whose static constant erred by about 25% against measured oxides. That one was 1.6 to 1.8 times too high for five of nine films with much La or Zr, and only 0.4 to 0.6 of the four highest measured constants, those of Nb₂O₅, SrTa₂O₆, LaLuO₃ and a bismuth borate.", "electronic_dielectric_constant": 3.92, "static_dielectric_constant": 8.98, "mean_born_charges_e": {"N": -2.42, "O": -2.03, "Si": 3.3, "Zr": 4.49}}, "run_times": ["r²SCAN+rVV10 relaxation, perturbation theory with a field and Allen–Feldman sums in our DFT code, 6 runs (98 atoms): 336 to 397 s each on 16 vCPUs (AMD EPYC)."]}